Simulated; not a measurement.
{"formula": "ScHf2Co", "space_group": "Pnma", "property": "optical response and colour of a metal", "method": {"name": "r²SCAN", "program": "dft", "known_error": "In our tests on 21 metals, its reflectance near 633 nm missed the measured one by 4 percentage points in the median, but by 19 to 28 in copper, TiN and AuAl₂, and in an earlier test by 38 in VN."}, "notes": ["The spectrum is that of independent particles, without local fields or spin–orbit coupling. The free electrons' damping isn't calculated, but taken as 0.1 eV. The transitions between bands are smeared by 0.1 eV, and their lifetimes, which would smooth peaks and dips, are left out.", "A reflectance is a flat surface's at normal incidence, and the colour is that of its mirror reflection in daylight. They and ε are means over polarisations. The film is free-standing and has that mean ε, and the sunlight is AM1.5G. The sphere is far smaller than the wavelength, and a value for a range is a mean over photon energy.", "The lowest plasmon is taken as the first energy at which ε₁ rises through zero with an ε₂ under 2, or under 5 if that zero is sharp. The strongest peak of energy loss can lie far higher. Over 8 eV ε₁ often grazes zero, so the plasmon can be many eV wide, and another zero could have counted. Its energy hasn't been tested against measurement.", "The remaining notes are on the crystal's structure and ground state.", "r²SCAN puts the magnetic metals Cr, Fe and Co too low in energy beside many of their compounds, so one that has been made can seem unstable, most of all where that element is among its competing phases."], "structure": {"cell": {"a": 6.144, "b": 8.937, "c": 5.701}, "sites": [["Sc", "4c", 0.0284, 0.25, 0.142], ["Hf", "8d", 0.1725, 0.0616, 0.6773], ["Co", "4c", 0.3853, 0.25, 0.9226]], "relaxed_in": "r²SCAN", "starting_structure": "a calculated one from the Alexandria database"}, "values": {"unscreened_plasma_energy_of_free_electrons_eV": 1.78, "least_unscreened_plasma_energy_over_polarisations_eV": 1.69, "polarisation_of_plasmon_and_onset": "none, as they are those of the mean ε", "lowest_plasmon_eV": 15.22, "interband_onset_eV": null, "reflectance_percent": {"450 nm": 52, "550 nm": 55, "633 nm": 56, "650 nm": 56}, "permittivity_at_633_nm": {"ε1": 0.31, "ε2": 24}, "interband_ε2": {"0.5 eV": 75, "0.75 eV": 37, "1 eV": 35, "1.25 eV": 35, "1.5 eV": 27, "2 eV": 23, "3 eV": 14, "5 eV": 7.5}, "colour_CIELAB": {"L*": 79, "a*": -1, "b*": 2, "C*": 3}, "sunlight_absorbed_by_an_opaque_piece_percent": 43, "daylight_through_a_10_nm_film_percent": 21, "width_of_hyperbolic_range_eV": 0.0, "absorption_of_a_small_sphere_in_water_um2_per_um3": {"400 to 700 nm": 14, "700 to 1350 nm": 4.7}, "mean_interband_ε2_from_800_to_2500_nm": 38}, "ground_state": {"method": "r²SCAN", "program": "dft", "energy_above_hull_meV_per_atom": 86, "magnetic_order": "none"}, "notes_on_the_results": {"notes": ["The free electrons' plasma energy is 1.78 eV (1.7 along a, 1.8 along b and 1.8 along c). The mean ε₁ first rises through zero at 0.75 eV, but with an ε₂ of 38 that is too damped to count as a plasmon. The lowest zero that is sharp, or has little loss, is the plasmon at 15.22 eV.", "The mean ε₂ of the transitions between bands is already over 1 at 0.3 eV, the lowest energy that is looked at, so no onset is given. A clear window, in which it stays under 1 just above the plasmon, is looked for only where the plasmon lies under 5 eV.", "At 633 nm, by axis, ε is −0.66 + 30i along a, 0.22 + 21i along b and 1.4 + 22i along c. Depending on the polarisation, it reflects 60% along a, 55% along b and 54% along c, a contrast of 6 points.", "The absorption of a small sphere of it in water has no strong, clear peak between 0.5 and 5 eV, but rises to 70 μm² per μm³ by 5 eV. The sphere's plasmon needs ε₁ near −3.5 and a small ε₂.", "From 1.94 eV to 2.35 eV, ε₁ is negative for one polarisation and positive for another, and that is the widest of several such stretches. But to count as hyperbolic it has to be larger in size than ε₂ in both, and no such range is 0.05 eV wide. Within that stretch it comes nearest at 2.21 eV, where ε is −3.5 + 24i along a, 2.9 + 20i along b and 1.3 + 20i along c."]}, "run_times": {"this_property": ["r²SCAN single point with independent-particle optics (16 atoms, 192 k-points, 96-point k-mesh for the optics, 332 bands, k·p interpolation between the k-points): 8.0 min on 4 vCPUs (Intel Xeon)."]}}